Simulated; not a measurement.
{"formula": "MgO", "space_group": "Fm-3m", "property": "the cohesive energy, and the share of it that comes from correlation", "method": {"name": "AFQMC on cohesion, starting from the crystal as relaxed in r²SCAN", "program": "Our DFT code; VASP 6.6.1", "as_run": ["Our DFT code calculated the energy by auxiliary-field quantum Monte Carlo (AFQMC) for the structure that r²SCAN relaxed, in a supercell of 8 atoms at one k-point, with a basis made from PBEsol's orbitals. VASP carried it to the infinite crystal by the random-phase approximation (RPA) on Hartree–Fock orbitals."], "by_quantity": ["cohesive energy: AFQMC"], "in_general": "Auxiliary-field quantum Monte Carlo (AFQMC), without a constraint, in a supercell of up to 168 electrons, carried to the infinite crystal by Hartree–Fock and the random-phase approximation (RPA). It leaves out vibrations and spin–orbit coupling. Our DFT code does the random walk, with harder atomic datasets than a ground state's, at their own cutoff. VASP gives Hartree–Fock and the RPA. Our own scripts choose the supercells, extrapolate in the basis and the k-mesh, and add the parts.", "caveats": ["The error is judged from tests against measurements, the walk's noise and the supercell's shape."]}, "notes": ["Our DFT code calculated the energy by auxiliary-field quantum Monte Carlo (AFQMC) for the structure that r²SCAN relaxed, in a supercell of 8 atoms at one k-point, with a basis made from PBEsol's orbitals. VASP carried it to the infinite crystal by the random-phase approximation (RPA) on Hartree–Fock orbitals.", "The error is judged from tests against measurements, the walk's noise and the supercell's shape. Much of it cancels between two forms of one formula, whose corrections have differed by about 0.02 eV per atom in our runs. The walk had 104 orbitals, and was carried to a complete basis by walking with more for each electron in a cell of 2 atoms."], "caution": "Some of these results are doubtful; see the notes after them.", "values": {"cohesive_energy_by_AFQMC_in_eV_per_atom": 5.18, "correction_by_AFQMC_to_the_cohesive_energy_in_eV_per_atom": -0.07, "share_of_the_cohesive_energy_that_comes_from_correlation_in_%": 30}, "structure": {"cell": {"a": 4.204}, "sites": [["Mg", "4a", 0, 0, 0], ["O", "4b", 0.5, 0.5, 0.5]], "relaxed_in": "r²SCAN", "starting_structure": "a measured one from the Crystallography Open Database"}, "notes_on_the_results": {"notes": ["Cohesive energy by AFQMC: 5.18 ± 0.06 eV per atom, from free atoms that are calculated in the same way, without zero-point motion.", "r²SCAN itself gives 5.25 eV per atom, so the correction by AFQMC is −0.07 ± 0.06.", "That correction is under twice its error, so it doesn't quite settle whether the two methods disagree.", "On the same structure, Hartree–Fock gives 3.62 eV per atom, and with the RPA's correlation on its orbitals it gives 4.93. The walk adds 0.25 to that, since the RPA overstates the free atoms' correlation more than the crystal's. So correlation gives 30 ± 1% of the cohesive energy."], "on_the_method": {"uncertainty_of_the_calculation": {"cohesive energy": "0.06 eV per atom"}}}, "run_times": {"this_calculation": ["Our DFT code, PBEsol ground state (2 atoms, 150 k-points): 3 s on 4 vCPUs (Intel Xeon).", "Our DFT code, free-projection AFQMC energy with its PBEsol orbitals, 4 runs (1 k-point): from 4 s (2 atoms, 8 correlated electrons, 26 orbitals, statistical error of 1.1 meV per atom) to 76 s (2 atoms, 8 correlated electrons, 92 orbitals, statistical error of 1.4 meV per atom) on 16 vCPUs (Intel Xeon), summing to 3.0 min."]}}